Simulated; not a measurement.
{"formula": "Hf2RuPdSb2", "space_group": "I-42d", "property": "piezoelectric response", "method": {"name": "r²SCAN, from the Berry phases and stresses of strained cells, the Born charges and the vibrations at Γ, at 0 K", "program": "dft", "known_error": "In our tests of r²SCAN on three crystals like wurtzite, d₃₃ was 2 to 20% from the measured one, and a soft crystal's coefficients, or those whose electrons' and atoms' parts largely cancel, can be much further off."}, "notes": ["The coefficients are the independent ones of one domain, in Voigt's notation, with x along a and y in the plane of a and b. e is for a held strain, and d for a free crystal. Both change sign in the inverted crystal.", "The values leave out spin–orbit coupling."], "caution": "The crystal's structure or ground state is in some doubt; see the notes after the results.", "values": {"largest_longitudinal_e_C_per_m2": 0.31, "largest_longitudinal_d_pC_per_N": 2.2, "largest_shear_d_pC_per_N": 4.6, "size_of_hydrostatic_d_pC_per_N": 0.0, "largest_longitudinal_g_mV_m_per_N": 10.9, "largest_thickness_coupling_k2_percent": 0.2, "largest_shear_thickness_coupling_k2_percent": 0.6, "largest_clamped_film_e31f_C_per_m2": 0.34, "largest_harvesting_figure_GPa": 0.56, "e_C_per_m2": {"e14": 0.25, "e36": 0.32}, "d_pC_per_N": {"d14": 3.5, "d36": 4.6}, "elastic_constants_GPa": {"C11": 222, "C12": 108, "C13": 108, "C33": 227, "C44": 71.4, "C66": 70.1}}, "structure": {"cell": {"a": 6.305, "c": 12.571}, "sites": [["Hf", "8d", 0.244, 0.25, 0.125], ["Ru", "4a", 0, 0, 0], ["Pd", "4b", 0, 0, 0.5], ["Sb", "8d", 0.7554, 0.25, 0.125]], "relaxed_in": "r²SCAN", "starting_structure": "a calculated one from the Open Quantum Materials Database"}, "ground_state": {"method": "r²SCAN", "program": "dft", "energy_above_hull_meV_per_atom": 0, "magnetic_order": "none"}, "notes_on_the_results": {"notes": ["The longitudinal e is largest in size along (x, y, z) = (0.58, 0.58, 0.58), at +0.31 C/m². Of that, +0.11 comes from the electrons with the atoms held, and +0.20 from the atoms' shifts, to which the vibration at 206 cm⁻¹ (60% Ru and 33% Sb, by kinetic energy) gives +0.14.", "A plate's most nearly longitudinal thickness vibration has a coupling k² of up to 0.2%, with the plate's normal along (x, y, z) = (0.58, 0.58, 0.57). Along it, the static permittivity with the cell held is 22.7, and the stiffness against stretching is 241 GPa. A shear thickness vibration's k² is up to 0.6%, with the normal along (x, y, z) = (0.71, 0.00, 0.70). Its motion is along (x, y, z) = (0.00, 1.00, 0.00), with an e of 0.28 C/m² in size and a stiffness at zero field of 70.8 GPa. The static permittivity along that normal is 22.9.", "In a film that its substrate holds in the plane, the transverse coefficient e₃₁,f, which is the charge on its faces for a stretch in the plane, is up to 0.34 C/m² in size, with the film's normal along (x, y, z) = (0.45, 0.45, 0.77). With that normal, e₃₁,f is −0.34 C/m² for a stretch along (x, y, z) = (0.71, −0.71, 0.00), against −0.11 for one across that. Of the −0.34, −0.11 comes from the electrons with the atoms held, and −0.23 from the atoms' shifts, to which the vibration at 206 cm⁻¹ (60% Ru and 33% Sb, by kinetic energy) gives −0.30. The harvesting figure e₃₁,f²/ε is up to 0.56 GPa, with the normal along (x, y, z) = (0.46, 0.46, 0.76), where the film's relative permittivity is 23.0.", "In size, the largest longitudinal d is 2.2 pC/N, along (x, y, z) = (0.58, 0.58, 0.58). The largest voltage coefficient g of a plate with electrodes on its faces, which is d over the free crystal's permittivity, both along its normal, is 10.9 mV m/N, along (x, y, z) = (0.58, 0.58, 0.57). The largest shear coefficient of any cut is 4.6 pC/N in size, with the field along c, and the shear in the plane normal to the field. The crystal isn't polar, so an equal pressure on all sides gives no polarisation.", "The remaining notes are on the crystal's structure and ground state.", "Without spin–orbit coupling, a narrow gap in r²SCAN of a compound of Sb, Te, Hg or Tl can be too wide as well as too narrow."]}, "run_times": {"this_property": ["r²SCAN DFPT Γ-point phonons, permittivity and Born charges with their ground state (12 atoms, 5×5×5 k-mesh, further k-points of its own for the field's response): 1.8 min on 16 vCPUs (AMD EPYC).", "r²SCAN single point with Berry-phase polarisation, 3 runs (12 atoms, 6×6×6 k-mesh): 39 to 53 s each on 4 vCPUs (AMD EPYC), summing to 2.4 min.", "r²SCAN single point with Berry-phase polarisation, 2 runs (12 atoms, 6×6×6 k-mesh): 33 to 56 s each on 16 vCPUs.", "Together these used 62 vCPU-minutes."]}}